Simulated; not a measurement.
{"formula": "RbAg2MoBr8", "space_group": "P-1", "property": "electric field gradients and quadrupole couplings", "method": {"name": "r²SCAN+U+rVV10 (U = 2.7 eV on Mo)", "program": "dft", "known_error": "In our tests on 74 crystals, none a known magnet or with a U, 83 quadrupole couplings lay typically 10% from the measured ones, but small ones can be far off, and in four salts with nearly degenerate d orbitals Fe's Mössbauer splittings were mostly 1.6 to 3 times too large."}, "notes": ["The gradients are for atoms at rest. Vzz is the tensor's principal value of largest size. A coupling is the size of eQVzz/h, for the isotope's tabulated quadrupole moment Q (Stone, IAEA, INDC(NDS)-0833, 2021). A site's number counts its element's sites in the structure's order.", "The gradients are those of the magnetic state, whose order, uneven filling of the orbitals or slight distortion can give a site a gradient or an asymmetry that the structure's symmetry forbids. Where it makes a site's atoms differ, the largest is given. An NQR line leaves out the hyperfine field of that order, which would split it.", "The remaining notes are on the crystal's structure and ground state.", "r²SCAN+U+rVV10 can choose the wrong magnetic order, or give one to a crystal that really has none."], "caution": "Some of these results are doubtful; see the notes after them.", "structure": {"cell": {"a": 6.817, "b": 6.326, "c": 8.276, "alpha": 78.01, "beta": 84.77, "gamma": 84.9}, "sites": [["Rb", "1a", 0, 0, 0], ["Ag", "2i", 0.4548, 0.5072, 0.7562], ["Mo", "1g", 0, 0.5, 0.5], ["Br", "2i", 0.0373, 0.567, 0.793], ["Br", "2i", 0.1687, 0.845, 0.3763], ["Br", "2i", 0.3432, 0.2785, 0.5239], ["Br", "2i", 0.4976, 0.2181, 0.047]], "relaxed_in": "r²SCAN+U+rVV10 (U = 2.7 eV on Mo)", "starting_structure": "a calculated one from the Alexandria database"}, "values": {"sites": {"Rb": {"Vzz_1e21_V_per_m2": 3.41, "asymmetry": 0.96, "isotope": "87Rb", "quadrupole_coupling_size_MHz": 11.0, "highest_NQR_line_MHz": 6.29}, "Ag": {"Vzz_1e21_V_per_m2": 5.72, "asymmetry": 0.33}, "Mo": {"Vzz_1e21_V_per_m2": 7.0, "asymmetry": 0.2, "isotope": "95Mo", "quadrupole_coupling_size_MHz": 3.73, "highest_NQR_line_MHz": 1.11}, "Br1": {"Vzz_1e21_V_per_m2": 18.4, "asymmetry": 0.94, "Vzz_axis": "towards a neighbouring Mo", "isotope": "79Br", "quadrupole_coupling_size_MHz": 137, "highest_NQR_line_MHz": 78.1}, "Br2": {"Vzz_1e21_V_per_m2": -18.6, "asymmetry": 0.92, "Vzz_axis": "at 90° to its shortest bond (to Mo)", "isotope": "79Br", "quadrupole_coupling_size_MHz": 139, "highest_NQR_line_MHz": 78.4}, "Br3": {"Vzz_1e21_V_per_m2": -11.1, "asymmetry": 0.79, "Vzz_axis": "at 77° to its shortest bond (to Mo)", "isotope": "79Br", "quadrupole_coupling_size_MHz": 82.7, "highest_NQR_line_MHz": 45.4}, "Br4": {"Vzz_1e21_V_per_m2": 37.7, "asymmetry": 0.77, "Vzz_axis": "at 25° to its shortest bond (to Ag)", "isotope": "79Br", "quadrupole_coupling_size_MHz": 281, "highest_NQR_line_MHz": 154}}}, "ground_state": {"method": "r²SCAN+U+rVV10", "program": "dft", "energy_above_hull_meV_per_atom": 71, "magnetic_order": "ferromagnetic", "kind_of_order_is_decided_in_this_method": false}, "notes_on_the_results": {"notes": ["By Löwdin's projections, Br1's p orbital along the axis of Vzz holds 1.69 electrons, and the two across it 1.89 each on average; Br2's p orbital along the axis of Vzz holds 1.91 electrons, and the two across it 1.74 each on average; Br4's p orbital along the axis of Vzz holds 1.57 electrons, and the two across it 1.90 each on average. These counts move charge from anions to cations, so they compare only between sites with like neighbours, and to about 0.03 electron. In our tests such counts followed large changes of a gradient, but not always those of about 10%.", "At Rb, Ag and Mo, a coarser mesh of k-points may change the gradient by up to a quarter, or by 0.04 × 10²¹ V/m² where it is small.", "Where the asymmetry is near 1, Vzz's sign and axis say little.", "The remaining notes are on the crystal's structure and ground state.", "The crystal's relaxation moved far from the starting structure.", "Started from a learned potential's guess instead, DFT relaxes the crystal into another form, with space group P-1 and 30.44 Å³ per atom, which is 13 meV per atom lower, and which the energy above the hull doesn't count.", "The magnetic order is undecided, since the lowest states are too close to rank with confidence.", "The electrons with a U may settle in several states, and this is the lowest that a search found in this cell.", "The crystal comes out as a metal with its U, which suits insulators: a U favours moments, and an order of charges or orbitals that would open a gap can be missed."]}, "run_times": {"this_property": ["r²SCAN+U+rVV10 single point with electric field gradients, 2 runs (12 atoms, spin-polarised): 3.0 min (288 k-points) and 4.0 min (560 k-points) on 16 vCPUs (Intel Xeon).", "r²SCAN+U+rVV10 single point (12 atoms, 320 k-points, spin-polarised): 2.7 min on 16 vCPUs (Intel Xeon).", "Together these used 2.6 vCPU-hours."]}}